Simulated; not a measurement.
{"formula": "Ca2AlSn2", "space_group": "C2/m", "property": "orbital make-up of the electronic states", "method": {"name": "r²SCAN, with Löwdin's projections of the states", "program": "our DFT code", "known_error": "In our tests on 61 crystals, our DFT code and VASP agreed within 0.05 eV on a centre and 1 point on a share nine times in ten, but another choice of orbitals often changes a share by 10 to 60% of itself, and typically moves a centre by 0.1 eV, or by 0.3 for an early metal's d and 0.7 for a metal's p."}, "notes": ["Our DFT code projects the states on free atoms' orbitals, made orthogonal by Löwdin's method, and our own script averages over energy, so counts and shares are approximate.", "A shell's centre is the mean energy of the middle 80% of its filled states, over all its element's atoms, and its marks are the means around their 10% and 90% points. Its count includes its share of the bonds, so a formally empty shell has one too.", "Energies are from the Fermi level, and states are counted down to −17 eV. A shell may have gaps between its marks, so its centre is a mean and needn't be a level. Weight in a distant band can pull a mark far out, and the centre too.", "Densities of states are of both spins, and are converged to about 5%, except beside narrow peaks and in dips. Those at the Fermi level are averaged over about 0.1 eV, so beside a steep edge they take in its tail.", "The rest of the states lies in shells that aren't named, such as most elements' outer s, or in no orbital, as between the atoms. Most metals' empty p shells aren't projected on, so their neighbours' counts and shares take in part of that weight.", "The empty d shell of Ca is projected on for the shares, and not for the counts.", "The d shell of Ca is wide enough to take in part of the neighbours' states, so its weight at the Fermi level can be too high.", "These states are calculated without spin–orbit coupling, which would split Sn 5p."], "structure": {"cell": {"a": 11.731, "b": 4.712, "c": 10.984, "beta": 116.03}, "sites": [["Ca", "4i", 0.0039, 0, 0.1707], ["Ca", "4i", 0.1763, 0, 0.6044], ["Al", "4i", 0.3044, 0, 0.1562], ["Sn", "4i", 0.339, 0, 0.9218], ["Sn", "4i", 0.4632, 0, 0.6132]], "relaxed_in": "r²SCAN", "starting_structure": "a calculated one from the Alexandria database"}, "values": {"filled_shells": {"Al 3p": {"electrons_per_atom": 2.3, "centre_eV": -3.62, "lower_mark_eV": -8.3, "upper_mark_eV": -1.0}, "Sn 5s": {"electrons_per_atom": 1.5, "centre_eV": -7.47, "lower_mark_eV": -9.3, "upper_mark_eV": -3.1}, "Sn 5p": {"electrons_per_atom": 3.5, "centre_eV": -2.47, "lower_mark_eV": -5.3, "upper_mark_eV": -0.7}}, "states_at_the_fermi_level_per_eV_per_atom": 0.3, "mean_states_per_eV_per_atom_in_ranges_from_the_fermi_level": {"−1.5 to 0 eV": 0.38, "−0.3 to 0 eV": 0.29, "0 to 0.3 eV": 0.42, "0 to 1.5 eV": 0.5}, "shares_at_the_fermi_level_percent": {"Sn 5p": 38, "Ca 3d": 33, "Al 3p": 11, "Sn 5s": 4, "the rest": 14}, "states_at_the_fermi_level_per_eV_per_atom_of_its_element": {"Ca 3d": 0.25, "Al 3p": 0.16, "Sn 5s": 0.032, "Sn 5p": 0.28}}, "ground_state": {"method": "r²SCAN", "program": "our DFT code", "energy_above_hull_meV_per_atom": 45, "magnetic_order": "none"}, "notes_on_the_results": {"notes": ["Within 1.5 eV of the Fermi level the density of states, per eV and atom and averaged over about 0.1 eV, is highest (0.61) at the upper end of that range. Within 1.5 eV of the Fermi level it is lowest (0.27) at −0.25 eV."]}, "run_times": {"this_property": ["Our DFT code, r²SCAN single point with density of states, 2 runs (10 atoms, 9×9×9 k-mesh, 16×16×16 k-mesh for the density of states): 1.7 to 1.8 min each on 16 vCPUs (AMD EPYC).", "Of these, the runs added for the analysis of the shells (methods run: r²SCAN) used 28 vCPU-minutes.", "Of these, the runs added for the analysis of the Fermi level (methods run: r²SCAN) used 27 vCPU-minutes.", "A calculation may also rest on runs that weren't added for it."]}}